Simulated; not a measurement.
{"molecule": "MoO2Cl(NMe2)", "what": "The cross section and rate for the ionisation of chloro(dimethylamido)dioxomolybdenum by electrons, with its polarisability, in the gas", "formula": "C2H6ClMoNO2", "ligands": {"NMe2": "dimethylamido"}, "about": "Each species is calculated as one molecule in vacuum, in its lowest form found. Molecules are chosen to fill series, and some have never been made.", "series": ["The ions of MoO2ClX, in the gas", "The ions of MoOₙCl(NMe2), in the gas"], "method": {"structure": "The lowest form found of the neutral, a singlet, from starts that the learned potential OrbMol-v2 proposed. It was relaxed in ωB97X-D3(BJ), in PySCF.", "cross_section": "The binary-encounter-Bethe (BEB) model of Kim and Rudd (Phys. Rev. A 50, 3954), a formula with no fitted constant, on the binding and kinetic energies of Hartree–Fock orbitals from PySCF 2.15.1. Those are in def2-TZVP. The level with the largest share (99%) of the orbital that ωB97X-D3(BJ)'s ion lacks is moved to ωB97M-V's vertical ionisation energy, as is any that lies above that, and the others keep Hartree–Fock's energies, which are often too deep. The rates depend strongly on those levels, so they're rougher than the peak. It's the total over all the ions that a collision gives, but leaves out excitation followed by autoionisation. Orbitals of like energies are listed together. Atoms beyond Ne have that basis uncontracted, and SBKJC core potentials, after Huo and Kim (Chem. Phys. Lett. 319, 576). Ionisation from those cores is left out.", "on_G₀W₀'s_levels": "The same sum, on ωB97X-D3(BJ)'s orbitals in that basis, with their binding energies from PySCF's G₀W₀ (density-fitted, by analytic continuation), and with no level moved. Each estimates a band of the photoelectron spectrum, without spin–orbit coupling, though beyond about 20 eV a real band often breaks up into satellites. Levels that DFT puts deeper than 40 eV only keep DFT's energies, and are marked so. A level's make-up is Löwdin's, in the free atoms' orbitals.", "dipole_and_polarisability": "ωB97M-V without its VV10 term, in PySCF, with all electrons in x2c-TZVPPall and diffuse functions. The polarisability is the electronic part alone, from the dipole in small static fields."}, "checks_against_measurements": ["On 1 measured peak cross section of a transition metal's compound, BEB on Hartree–Fock's levels is off by 0.30 Å² (2.0%), but that is too few to judge. BEB on G₀W₀'s levels is off by 9.7%.", "The rates, and the cross sections away from the peak, aren't checked.", "On 23 measured first photoelectron bands of transition metals' compounds (mostly closed shells), G₀W₀ is off by a mean of 0.25 eV (2.6%) and at most 0.7 eV, which passes the limit of 5% that was set beforehand. Their deeper levels aren't checked.", "On 16 measured polarisabilities (of hydrides, halides, three metallocenes and OsO4), ωB97M-V is off by a mean of 0.31 Å³ (3.6%), which passes the limit of 6% that was set beforehand, as do its trends. It had no case like this one, so this counts as unchecked."], "vertical_ionisation_energy_eV": {"ωB97M-V": 9.64, "PBE0-D3(BJ)": 9.49, "r²SCAN-D4": 9.33, "B2GP-PLYP-D3(BJ)": 9.58, "CCSD(T)": 9.68}, "Hartree–Fock_orbitals_[binding_eV,kinetic_eV,electrons]": [[10.9, 42.9, 2, "moved to the ionisation energy"], [12.7, 32.3, 2], [12.9, 37.1, 2], [13.2, 42.8, 2], [13.3, 59.5, 2], [14.3, 36.1, 2], [14.9, 51.8, 2], [15.3, 44.2, 2], [15.4, 40.0, 4], [15.9, 28.4, 2], [16.5, 59.5, 2], [17.0, 53.9, 2], [17.9, 37.1, 2], [18.2, 27.5, 2], [18.6, 33.0, 2], [23.9, 41.0, 2], [27.1, 37.3, 2], [29.4, 15.9, 2], [33.6, 51.1, 2], [34.0, 81.3, 4], [55.4, 50.1, 6], [86.7, 33.1, 2], [307.3, 436.0, 4], [424.9, 601.9, 2], [560.5, 794.6, 4]], "BEB_cross_section_Å²": {"10 eV": 0.0412, "12 eV": 0.288, "15 eV": 1.16, "20 eV": 4.28, "30 eV": 9.47, "50 eV": 14.3, "70 eV": 15.7, "100 eV": 15.8, "200 eV": 13.1, "500 eV": 7.98, "1000 eV": 4.91}, "its_peak": {"eV": 85, "Å²": 16.0}, "BEB_rate_coefficient_for_Maxwellian_electrons_m³_per_s": {"kT = 2 eV": {"value": 2.1e-16, "with_the_methods'_highest_and_lowest_ionisation_energies": [2.1e-16, 2.4e-16]}, "kT = 3 eV": {"value": 2e-15, "with_the_methods'_highest_and_lowest_ionisation_energies": [2e-15, 2.1e-15]}, "kT = 5 eV": {"value": 1.5e-14, "with_the_methods'_highest_and_lowest_ionisation_energies": [1.5e-14, 1.6e-14]}, "kT = 10 eV": {"value": 9.2e-14, "with_the_methods'_highest_and_lowest_ionisation_energies": [9.2e-14, 9.4e-14]}}, "on_G₀W₀'s_levels": {"G₀W₀_levels_[binding_eV,kinetic_eV,electrons,make-up]": [[9.9, 45.2, 2, "51% N 2p"], [11.3, 51.9, 2, "65% O 2p, 34% Cl 3p"], [11.6, 41.9, 4, "54% Cl 3p, 41% O 2p"], [11.9, 46.4, 2, "44% O 2p, 25% Cl 3p"], [12.8, 41.4, 2, "40% Cl 3p, 29% O 2p"], [13.2, 46.4, 2, "31% O 2p, 28% Mo 4d"], [13.7, 50.2, 2, "45% O 2p, 23% Mo 4d"], [14.0, 41.7, 2, "28% Mo 4d, 23% O 2p"], [14.2, 38.3, 2, "44% C 2p, 25% H 1s"], [14.5, 51.8, 4, "46% O 2p, 28% Mo 4d"], [14.7, 36.2, 2, "46% C 2p, 28% H 1s"], [16.5, 37.2, 2, "40% C 2p, 27% N 2p"], [16.6, 27.8, 2, "47% C 2p, 22% N 2p"], [17.0, 33.0, 2, "41% C 2p, 27% N 2p"], [21.2, 42.1, 2, "30% H 1s, 24% C 2s"], [24.0, 38.5, 2, "47% C 2s, 30% H 1s"], [24.4, 16.1, 2, "91% Cl 3s"], [27.9, 81.8, 4, "75% O 2s"], [28.6, 53.8, 2, "38% N 2s, 20% C 2s"], [48.6, 49.9, 6, "95% Mo 4p", "DFT's"], [75.5, 33.1, 2, "95% Mo 4s", "DFT's"], [281.2, 435.5, 4, "99% C 1s", "DFT's"], [393.6, 601.4, 2, "100% N 1s", "DFT's"], [523.7, 793.9, 4, "100% O 1s", "DFT's"]], "BEB_cross_section_Å²": {"10 eV": 0.00756, "12 eV": 0.341, "15 eV": 2.02, "20 eV": 6.03, "30 eV": 12.0, "50 eV": 17.2, "70 eV": 18.6, "100 eV": 18.5, "200 eV": 15.1, "500 eV": 9.1, "1000 eV": 5.57}, "its_peak": {"eV": 81, "Å²": 18.7}, "BEB_rate_coefficient_for_Maxwellian_electrons_m³_per_s": {"kT = 2 eV": 3e-16, "kT = 3 eV": 2.9e-15, "kT = 5 eV": 2.1e-14, "kT = 10 eV": 1.2e-13}, "agreement": "Its first level, at 9.93 eV, is 3% above ωB97M-V's vertical ionisation energy. Its peak is 17% above that on Hartree–Fock's levels, and its rate at kT = 3 eV is 45% above theirs."}, "in_ωB97M-V": {"dipole_moment_D": 4.83, "mean_polarisability_Å³": 14.1}, "atoms_in_ωB97X-D3(BJ)_Å": "Mo 0.000 0.000 0.000; O 1.310 1.018 0.230; O -0.319 -0.921 1.362; Cl -1.842 1.208 -0.583; C 1.318 -0.810 -2.511; N 0.402 -1.169 -1.435; C -0.122 -2.527 -1.519; H 0.794 -0.839 -3.481; H 1.714 0.203 -2.357; H 2.164 -1.518 -2.545; H -0.761 -2.747 -0.653; H -0.722 -2.646 -2.437; H 0.706 -3.256 -1.541", "run_times": ["ωB97X-D3(BJ) relaxations of a neutral species, with its vibrations, and its single points in four functionals and with spin–orbit coupling, and its ions at that structure, its Hartree–Fock orbitals and its dipole in small fields, in PySCF (13 atoms): 1,266 s on 8 vCPUs (AMD EPYC).", "ωB97X-D3(BJ) single points of a neutral and its cation, with the neutral's Hartree–Fock orbitals and G0W0 levels, in PySCF (13 atoms): 163 s on 8 vCPUs (AMD EPYC)."]}